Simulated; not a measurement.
{"formula": "Cs2TlVSe4", "space_group": "I-42m", "property": "Bader charges", "method": {"name": "r²SCAN+rVV10, with Bader's analysis of the density", "program": "our DFT code", "known_error": "In our tests on over 100 crystals, our DFT code's and VASP's mean charges of an element differed by 0.01 e in the median, and by about 0.3 e at most, in perchlorates, where our DFT code's match a calculation with all the electrons."}, "notes": ["A Bader charge is not an oxidation state: in a salt it's usually smaller, and in an alloy it also counts how the atoms share the space.", "Our own script averages the atoms' charges, and gives any maximum of the density on a bond between two like atoms of a non-metal or metalloid to those atoms.", "The values leave out spin–orbit coupling.", "The remaining notes are on the crystal's structure and ground state.", "The gap in r²SCAN+rVV10 is typically 20 to 30% too narrow, by our tests."], "structure": {"cell": {"a": 8.472, "c": 7.696}, "sites": [["Cs", "4c", 0, 0.5, 0], ["Tl", "2a", 0, 0, 0], ["V", "2b", 0, 0, 0.5], ["Se", "8i", 0.1513, 0.1513, 0.3189]], "relaxed_in": "r²SCAN+rVV10", "starting_structure": "a calculated one from the Open Quantum Materials Database"}, "values": {"mean_charges_e": {"Cs": 0.79, "Tl": 0.52, "V": 1.44, "Se": -0.88}, "mean_basin_volumes_Å3": {"Cs": 36.5, "Tl": 33.5, "V": 11.1, "Se": 39.6}}, "ground_state": {"method": "r²SCAN+rVV10", "program": "our DFT code", "energy_above_hull_meV_per_atom": 33, "magnetic_order": "none"}, "run_times": {"this_property": ["Our DFT code, r²SCAN+rVV10 single point with Bader charges (8 atoms, 192 k-points): 57 s on 4 vCPUs (Intel Xeon)."]}}